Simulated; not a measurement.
{"formula": "CsPuSeF2", "space_group": "Cmcm", "property": "band gap", "method": {"name": "HSE06, without phonons or spin–orbit coupling", "program": "dft", "known_error": "We have no test on such magnets, and in our tests on four magnetic dioxides of actinides HSE06 missed the measured gap by 0.3 eV on average."}, "notes": ["HSE06 with spin–orbit coupling isn't set up here for magnets.", "Spin–orbit coupling, which is left out, splits a partly filled f shell, and may change this gap markedly.", "Coordinates of k are in the reciprocal axes of the conventional cell.", "The remaining notes are on the crystal's structure and ground state.", "A partly filled 5f shell has several states in r²SCAN, and a calculation can end in one that is up to 0.1 eV per atom above the lowest, with another gap and another ranking of the magnetic orders.", "r²SCAN+rVV10 can give a metal moments that are too large, or that the real one lacks, and can choose the wrong order."], "caution": "Some of these results are doubtful; see the notes after them.", "structure": {"cell": {"a": 4.162, "b": 14.712, "c": 8.271}, "sites": [["Cs", "4c", 0, 0.2636, 0.25], ["Pu", "4a", 0, 0, 0], ["Se", "4c", 0, 0.5279, 0.25], ["F", "8f", 0, 0.147, 0.5453]], "relaxed_in": "r²SCAN+rVV10", "starting_structure": "a calculated one from the Alexandria database"}, "values": {"band_gap_eV": 1.09, "gap_type": "direct", "valence_top_at": "zone-boundary point k = (0, 1, 0)", "conduction_bottom_at": "zone-boundary point k = (0, 1, 0)", "least_direct_gap_eV": 1.09, "band_gap_with_spin_orbit_eV": null}, "ground_state": {"method": "r²SCAN+rVV10", "program": "dft", "energy_above_hull_meV_per_atom": 51, "band_gap_eV": 0.0, "band_gap_with_spin_orbit_eV": 0.0, "magnetic_order": "ferromagnetic", "kind_of_order_is_decided_in_this_method": false}, "notes_on_the_results": {"notes": ["Both edges belong to the majority spin.", "HSE06's state is the lower of two that were found with the d or f orbitals filled differently, by 7 meV per atom.", "The structure was relaxed as a metal's, since r²SCAN+rVV10 leaves it no gap.", "The remaining notes are on the crystal's structure and ground state.", "The ground state's moments on plutonium are the spins alone, without the orbital moments that spin–orbit coupling brings. The real moments on plutonium, and their order, may be quite different, or they may vanish.", "The magnetic order is undecided, since the lowest states are too close to rank with confidence.", "The magnetic order is in doubt, since the runs that ranked the orders may have filled the orbitals differently.", "r²SCAN puts the filled 5f levels of plutonium too high and the empty ones too low, which can close a gap, and then makes its magnetic order unreliable. Such salts are usually insulators, so the real crystal may well have a gap.", "Spin–orbit coupling takes the ground state's density of states at the Fermi level from 0.03 to 0.18 per eV per atom."]}, "run_times": {"this_property": ["HSE06 single point with band energies (10 atoms, 80 k-points, bands at 3 k-points, spin-polarised): 21 min on 16 vCPUs (Intel Xeon).", "HSE06 single point with band energies (10 atoms, 80 k-points, bands at 3 k-points, spin-polarised): 7.5 min on 32 vCPUs (Intel Xeon).", "PBEsol+U single point, 2 runs (10 atoms, 12 k-points, spin-polarised): 28 s to 2.4 min each on 4 vCPUs (Intel Xeon).", "PBEsol+U search for the lowest filling of the orbitals (10 atoms, 12 k-points, spin-polarised, light settings): 3.5 min on 4 vCPUs (Intel Xeon).", "Together these used 9.9 vCPU-hours."]}}